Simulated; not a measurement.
{"formula": "CaRh4P3", "space_group": "P4/mmm", "property": "optical response and colour of a metal", "method": {"name": "r²SCAN", "program": "dft", "known_error": "In our tests on 21 metals, its reflectance near 633 nm missed the measured one by 4 percentage points in the median, but by 19 to 28 in copper, TiN and AuAl₂, and in an earlier test by 38 in VN."}, "notes": ["The spectrum is that of independent particles, without local fields or spin–orbit coupling. The free electrons' damping isn't calculated, but taken as 0.1 eV. The transitions between bands are smeared by 0.1 eV, and their lifetimes, which would smooth peaks and dips, are left out.", "A reflectance is a flat surface's at normal incidence, and the colour is that of its mirror reflection in daylight. They and ε are means over polarisations. The film is free-standing and has that mean ε, and the sunlight is AM1.5G. The sphere is far smaller than the wavelength, and a value for a range is a mean over photon energy.", "The lowest plasmon is taken as the first energy at which ε₁ rises through zero with an ε₂ under 2, or under 5 if that zero is sharp. The strongest peak of energy loss can lie far higher. Over 8 eV ε₁ often grazes zero, so the plasmon can be many eV wide, and another zero could have counted. Its energy hasn't been tested against measurement."], "structure": {"cell": {"a": 3.962, "c": 7.624}, "sites": [["Ca", "1a", 0, 0, 0], ["Rh", "4i", 0, 0.5, 0.3167], ["P", "1b", 0, 0, 0.5], ["P", "2h", 0.5, 0.5, 0.1535]], "relaxed_in": "r²SCAN", "starting_structure": "a calculated one from the Alexandria database"}, "values": {"unscreened_plasma_energy_of_free_electrons_eV": 3.47, "polarisation_of_plasmon_and_onset": "none, as they are those of the mean ε", "lowest_plasmon_eV": 20.35, "interband_onset_eV": null, "reflectance_percent": {"450 nm": 45, "550 nm": 55, "633 nm": 52, "650 nm": 53}, "permittivity_at_633_nm": {"ε1": 2.4, "ε2": 20}, "interband_ε2": {"0.5 eV": 26, "0.75 eV": 28, "1 eV": 31, "1.25 eV": 34, "1.5 eV": 28, "2 eV": 20, "3 eV": 10, "5 eV": 8.9}, "colour_CIELAB": {"L*": 78, "a*": -6, "b*": 8, "C*": 10}, "sunlight_absorbed_by_an_opaque_piece_percent": 46, "daylight_through_a_10_nm_film_percent": 22, "width_of_hyperbolic_range_eV": 0.0, "absorption_of_a_small_sphere_in_water_um2_per_um3": {"400 to 700 nm": 17, "700 to 1350 nm": 4.7}, "mean_interband_ε2_from_800_to_2500_nm": 30}, "ground_state": {"method": "r²SCAN", "program": "dft", "energy_above_hull_meV_per_atom": 5, "magnetic_order": "none"}, "notes_on_the_results": {"notes": ["The free electrons' plasma energy is 3.47 eV (3.4 across c and 3.5 along c). The mean ε₁ first rises through zero at 0.60 eV, but with an ε₂ of 33 that is too damped to count as a plasmon. The lowest zero that is sharp, or has little loss, is the plasmon at 20.35 eV.", "Up to 8 eV, the mean ε₂ of the transitions between bands has a local peak of 34 at 1.2 eV. It is already over 1 at 0.3 eV, the lowest energy that is looked at, so no onset is given. A clear window, in which it stays under 1 just above the plasmon, is looked for only where the plasmon lies under 5 eV.", "At 633 nm, by axis, ε is 4.0 + 21i across c and −0.82 + 20i along c. Depending on the polarisation, it reflects 51% across c and 54% along c, a contrast of 3 points.", "The absorption of a small sphere of it in water has no strong, clear peak between 0.5 and 5 eV, but rises to 53 μm² per μm³ by 5 eV. The sphere's plasmon needs ε₁ near −3.5 and a small ε₂.", "From 4.65 eV to 5.90 eV, ε₁ is negative for one polarisation and positive for another, and that is the widest of several such stretches. But to count as hyperbolic it has to be larger in size than ε₂ in both, and no such range is 0.05 eV wide. Within that stretch it comes nearest at 5.32 eV, where ε is −1.9 + 7.1i across c and 0.65 + 7.5i along c."]}, "run_times": {"this_property": ["r²SCAN single point with independent-particle optics (8 atoms, 486 k-points, 110 bands, k·p interpolation between the k-points): 75 s on 4 vCPUs (AMD EPYC)."]}}